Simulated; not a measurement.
{"formula": "Sr4Nb3O10(PO4)", "space_group": "P1", "property": "Bader charges", "method": {"name": "r²SCAN, with Bader's analysis of the density", "program": "our DFT code", "known_error": "In our tests on over 100 crystals, our DFT code's and VASP's mean charges of an element differed by 0.01 e in the median, and by about 0.3 e at most, in perchlorates, where our DFT code's match a calculation with all the electrons."}, "notes": ["Sites are numbered by element in the order of the structure's list, and are given only where an element's atoms differ by 0.05 e or more.", "A Bader charge is not an oxidation state: in a salt it's usually smaller, and in an alloy it also counts how the atoms share the space.", "Our own script averages the atoms' charges, and gives any maximum of the density on a bond between two like atoms of a non-metal or metalloid to those atoms.", "The remaining notes are on the crystal's structure and ground state.", "The gap in r²SCAN is typically 20 to 30% too narrow, by our tests."], "caution": "The crystal's structure or ground state is in some doubt; see the notes after the results.", "structure": {"cell": {"a": 4.077, "b": 5.676, "c": 13.173, "alpha": 95.18, "beta": 97.87, "gamma": 90.85}, "sites": [["Sr", "1a", 0, 0, 0], ["Sr", "1a", 0.1244, 0.5549, 0.2396], ["Sr", "1a", 0.2796, 0.0986, 0.5546], ["Sr", "1a", 0.8257, 0.6454, 0.7341], ["Nb", "1a", 0.5156, 0.4924, 0.0153], ["Nb", "1a", 0.6072, 0.0443, 0.2371], ["Nb", "1a", 0.7545, 0.5876, 0.4595], ["P", "1a", 0.2826, 0.1394, 0.7929], ["O", "1a", 0.0473, 0.4723, 0.027], ["O", "1a", 0.1327, 1.0246, 0.2225], ["O", "1a", 0.2208, 0.5829, 0.4386], ["O", "1a", 0.3169, 0.3544, 0.7314], ["O", "1a", 0.3653, 0.9165, 0.7265], ["O", "1a", 0.5304, 0.6982, 0.9186], ["O", "1a", 0.4671, 0.1961, 0.9069], ["O", "1a", 0.5918, 0.7194, 0.1339], ["O", "1a", 0.593, 0.2043, 0.1085], ["O", "1a", 0.6811, 0.8183, 0.3365], ["O", "1a", 0.6673, 0.3319, 0.32], ["O", "1a", 0.7776, 0.8385, 0.5576], ["O", "1a", 0.769, 0.3538, 0.5476], ["O", "1a", 0.9335, 0.0895, 0.814]], "relaxed_in": "r²SCAN", "starting_structure": "a calculated one from the Materials Project"}, "values": {"mean_charges_e": {"Sr": 1.67, "Nb": 2.82, "P": 3.86, "O": -1.36}, "charges_of_unlike_sites_e": {"Sr1": 1.65, "Sr2": 1.64, "Sr3": 1.68, "Sr4": 1.7, "O1": -1.31, "O2": -1.29, "O3": -1.3, "O4": -1.59, "O5": -1.57, "O6": -1.18, "O7": -1.51, "O8": -1.31, "O9": -1.33, "O10": -1.28, "O11": -1.27, "O12": -1.23, "O13": -1.24, "O14": -1.58}, "mean_basin_volumes_Å3": {"Sr": 16.8, "Nb": 9.2, "P": 2.8, "O": 14.5}}, "ground_state": {"method": "r²SCAN", "program": "our DFT code", "energy_above_hull_meV_per_atom": 63, "magnetic_order": "none"}, "notes_on_the_results": {"notes": ["The remaining notes are on the crystal's structure and ground state.", "The crystal's relaxation moved far from the starting structure."]}, "run_times": {"this_property": ["Our DFT code, r²SCAN single point with Bader charges (22 atoms, 140 k-points): 31 s on 16 vCPUs (AMD EPYC)."]}}